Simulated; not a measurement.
{"formula": "TaRu6In5", "space_group": "Cmmm", "property": "optical response and colour of a metal", "method": {"name": "r²SCAN", "program": "dft", "known_error": "In our tests on 21 metals, its reflectance near 633 nm missed the measured one by 4 percentage points in the median, but by 19 to 28 in copper, TiN and AuAl₂, and in an earlier test by 38 in VN."}, "notes": ["The spectrum is that of independent particles, without local fields or spin–orbit coupling. The free electrons' damping isn't calculated, but taken as 0.1 eV. The transitions between bands are smeared by 0.1 eV, and their lifetimes, which would smooth peaks and dips, are left out.", "A reflectance is a flat surface's at normal incidence, and the colour is that of its mirror reflection in daylight. They and ε are means over polarisations. The film is free-standing and has that mean ε, and the sunlight is AM1.5G. The sphere is far smaller than the wavelength, and a value for a range is a mean over photon energy.", "The lowest plasmon is taken as the first energy at which ε₁ rises through zero with an ε₂ under 2, or under 5 if that zero is sharp. The strongest peak of energy loss can lie far higher. Over 8 eV ε₁ often grazes zero, so the plasmon can be many eV wide, and another zero could have counted. Its energy hasn't been tested against measurement."], "values": {"unscreened_plasma_energy_of_free_electrons_eV": 4.28, "least_unscreened_plasma_energy_over_polarisations_eV": 3.85, "polarisation_of_plasmon_and_onset": "along a", "lowest_plasmon_eV": 16.88, "interband_onset_eV": null, "reflectance_percent": {"450 nm": 49, "550 nm": 47, "633 nm": 46, "650 nm": 45}, "permittivity_at_633_nm": {"ε1": 10, "ε2": 17}, "interband_ε2": {"0.5 eV": 44, "0.75 eV": 21, "1 eV": 14, "1.25 eV": 11, "1.5 eV": 11, "2 eV": 17, "3 eV": 19, "5 eV": 8.3}, "colour_CIELAB": {"L*": 74, "a*": 0, "b*": -2, "C*": 2}, "sunlight_absorbed_by_an_opaque_piece_percent": 48, "daylight_through_a_10_nm_film_percent": 24, "width_of_hyperbolic_range_eV": 0.0, "absorption_of_a_small_sphere_in_water_um2_per_um3": {"400 to 700 nm": 11, "700 to 1350 nm": 8.0}, "mean_interband_ε2_from_800_to_2500_nm": 17}, "structure": {"cell": {"a": 4.504, "b": 13.506, "c": 6.401}, "sites": [["Ta", "2a", 0, 0, 0], ["Ru", "4l", 0, 0.5, 0.2439], ["Ru", "8n", 0, 0.1635, 0.2456], ["In", "2d", 0, 0, 0.5], ["In", "4i", 0, 0.3335, 0], ["In", "4j", 0, 0.3332, 0.5]], "relaxed_in": "r²SCAN", "starting_structure": "a guess, made by putting other elements into a known structure and scaling its cell"}, "ground_state": {"method": "r²SCAN", "program": "dft", "energy_above_hull_meV_per_atom": 105, "magnetic_order": "none"}, "notes_on_the_results": {"notes": ["The free electrons' plasma energy is 4.28 eV (4.8 along a, 3.9 along b and 4.1 along c). The plasmon is given for light polarised along a, where the crystal conducts best. That polarisation's ε₁ first rises through zero at 1.31 eV, but with an ε₂ of 11 that is too damped to count as a plasmon. The lowest zero that is sharp, or has little loss, is the plasmon at 16.88 eV.", "Up to 8 eV, the mean ε₂ of the transitions between bands has a local peak of 19 at 2.6 eV. For light polarised along a, the ε₂ of the transitions between bands is already over 1 at 0.3 eV, the lowest energy that is looked at, so no onset is given. A clear window, in which it stays under 1 just above the plasmon, is looked for only where the plasmon lies under 5 eV.", "At 633 nm, depending on the polarisation, it reflects 47% along a, 47% along b and 44% along c, a contrast of 3 points.", "Between 0.5 and 5 eV, a small sphere of it in water absorbs with its most prominent peak at 1.26 eV, where its cross-section for each volume is 10 μm² per μm³ and ε is −1.7 + 11i for the polarisation that absorbs most. By 5 eV that cross-section has risen further, to 51. The sphere's plasmon needs ε₁ near −3.5 and a small ε₂.", "From 3.31 eV to 3.59 eV, ε₁ is negative for one polarisation and positive for another, and that is the widest of several such stretches. But to count as hyperbolic it has to be larger in size than ε₂ in both, and no such range is 0.05 eV wide. Within that stretch it comes nearest at 3.48 eV, where ε is −0.06 + 16i along a, 0.58 + 15i along b and −1.3 + 16i along c."]}, "run_times": {"this_property": ["r²SCAN single point with independent-particle optics (12 atoms, 320 k-points, 80-point k-mesh for the optics, 183 bands, k·p interpolation between the k-points): 1.7 min on 4 vCPUs (AMD EPYC)."]}}